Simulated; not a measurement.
{"subject": "Segregation of S in place of Ni to the Σ11 (113)[1-10] symmetric tilt boundary of NiSi2 (fluorite)", "series": ["Guests in place of Ni at the Σ11 (113)[1-10] symmetric tilt boundary of NiSi2 (fluorite), in which the guest changes", "S in place of Ni at the grain boundaries of NiSi2 (fluorite), in which the boundary changes"], "method": "Plane-wave PAW r²SCAN, at a cutoff of 480 eV, with no spin–orbit coupling, zero-point energy or entropy. The periodic cell has 126 sites and one guest for every 0.72 nm² of the boundary, 8.5 Å from its images. Its size is fixed, and its second boundary, whose atoms are held, is 11.7 Å away. The learned potential PET-MAD proposed forms at the boundary from 29 starts. r²SCAN relaxed 6 of those forms, mostly the likeliest to be lowest. The perfect crystal, in a cell of 96 sites, was searched likewise. Throughout, the perfect crystal included, the guest replaces one Ni atom. It may prefer another sort of site, which isn't compared here. A guest beside a vacancy wasn't tried, and a large one may lie lower there. Relaxations ran to 0.015 eV/Å, looser than the program's default, on 5 k-points with a Gaussian smearing of 0.25 eV. Each energy is a single point on 35 k-points, at a smearing of 0.15 eV, with a search for lower electronic states, extrapolated to no smearing. In those the program solves a few k-points and interpolates to the rest, which isn't its default, and the search's trials take a coarser mesh. The other cells' meshes are about as dense. The other methods are such single points on r²SCAN's lowest structures, scaled to their own volume of NiSi2: PBEsol (360 eV, lengths × 1.0007) and RPBE (360 eV, lengths × 1.0174). Neighbours are an element's atoms up to 1.25 times as far as its nearest. A segregation energy is a form's energy less that of the guest's lowest form in the perfect crystal, so a negative one means that the boundary binds it. Whether the guest would dissolve or precipitate isn't tested.", "known_errors": "In our tests on 6 cases in conducting compounds, twice the area moved the lowest segregation energy by 0.03 eV on average (3% of the mean size, and at most 0.05 eV), and the change in the work of separation by 0.02 eV on average (2% of the mean size, and at most 0.03 eV). Harder searches on other potentials found a form over 0.05 eV lower, in the bulk or at the boundary, in 1 of 20 random cases, and on the faces in 1 of 20. The wider cells were of NiAl, RuAl and TiN, the searches were in those, ZrN and TaN, and neither had a silicide or an antisite. ", "lab_check": "Too few measurements could be compared to pass or fail our segregation energies in conducting compounds. Against the only one, a loosely measured free energy in NiAl, r²SCAN bound the guest too strongly, by 438% of the measured size.", "clean_boundary": {"method": "r²SCAN", "crystal": "fluorite", "sigma": 11, "disorientation_deg": 50.48, "energy_J_m2": 0.734, "excess_volume_A": 0.31, "work_of_separation_J_m2": 2.15, "roomiest_hole_radius_A": 2.31, "roomiest_hole_radius_in_the_bulk_A": 2.33, "repeat_in_coincidence_cells": 1, "found_by": "A search of 2,707 trials on interatomic potentials, ranked by the learned PET-MAD, varied the grains' slide, the boundary's number of atoms and its repeat, at the crystal's composition. r²SCAN relaxed the lowest candidates, and this is the lowest of those that ended soundly, or the simplest that ties with it."}, "doubts": ["Some of these results are doubtful; see the notes after them."], "in_the_perfect_crystal": [{"form": "in place of Ni", "r²SCAN": {"site_without_the_guest": {"neighbours": "8 Si at a mean 2.33 Å", "Voronoi_volume_A3": 11.0}, "guest_off_that_site_A": 0.98, "guest_to_neighbours_A": {"Si": [2.23, 2.23, 2.23, 2.23]}, "guest_Voronoi_volume_A3": 14.2, "largest_move_of_the_host_A": 0.33, "guest_Bader_charge_e": -1.74}}], "at_the_boundary": [{"form": "off its site, 0.7 Å from the plane, with one Ni site left empty 1.9 Å away", "such_places_per_nm2": 8.31, "r²SCAN": {"site_without_the_guest": {"neighbours": "7 Si at a mean 2.31 Å", "Voronoi_volume_A3": 11.8}, "guest_off_that_site_A": 1.95, "guest_to_neighbours_A": {"Si": [2.12, 2.17, 2.36], "Ni": [2.84, 3.15, 3.37, 3.45, 3.5]}, "guest_Voronoi_volume_A3": 16.9, "largest_move_of_the_host_A": 1.3, "guest_Bader_charge_e": -1.47, "segregation_energy_eV": -1.98}}, {"form": "in place of Ni, on the plane (the roomiest site)", "such_places_per_nm2": 4.16, "r²SCAN": {"site_without_the_guest": {"neighbours": "8 Si at a mean 2.41 Å", "Voronoi_volume_A3": 12.5}, "guest_off_that_site_A": 0.94, "guest_to_neighbours_A": {"Si": [2.22, 2.23, 2.25]}, "guest_Voronoi_volume_A3": 16.0, "largest_move_of_the_host_A": 0.42, "guest_Bader_charge_e": -1.47, "segregation_energy_eV": -1.54}}, {"form": "off its site, 1.8 Å from the plane, with one Ni site (the tightest) left empty 2.5 Å away", "such_places_per_nm2": 8.31, "r²SCAN": {"site_without_the_guest": {"neighbours": "8 Si at a mean 2.34 Å", "Voronoi_volume_A3": 11.1}, "guest_off_that_site_A": 2.47, "guest_to_neighbours_A": {"Ni": [2.13, 2.5], "Si": [2.15, 2.36]}, "guest_Voronoi_volume_A3": 15.5, "largest_move_of_the_host_A": 1.23, "guest_Bader_charge_e": -1.12, "segregation_energy_eV": -0.06}}], "lowest_form": {"segregation_energy_eV": {"r²SCAN": -1.98, "PBEsol": -1.78, "RPBE": -1.71}, "agreement": "The methods agree on the sign. In r²SCAN, PBEsol and RPBE the boundary binds the guest. They span 0.27 eV, or 14% of the largest."}, "cohesion": {"method": "The cell is parted at the weakest cut that was found for the clean boundary (others may be as weak) by 13 Å of vacuum, with a dipole correction, and relaxed. The change in the work of separation is the guest's energy on the faces less that in its lowest form at the boundary (Rice and Wang's measure), so a positive one strengthens it and a negative one embrittles it. This is ideal brittle parting, with no plasticity, and it matters only as far as the guest gathers there. r²SCAN relaxed 7 of the potential's forms on the faces.", "lab_check": "Too few measurements could be compared to pass or fail our changes to cohesion in conducting compounds. r²SCAN had the right sign for 0 of 2 guests that mechanical tests find to strengthen NiAl's boundaries, or for 2 of 2 with the guest left where the cut finds it. No other compound was checked.", "with_the_guest_in_its_lowest_form_on_or_just_under_either_face": {"form": "in place of Ni, in the outermost plane of a face that ends in Ni and Si", "r²SCAN": {"site_without_the_guest": {"neighbours": "5 Si at a mean 2.29 Å"}, "guest_off_that_site_A": 0.87, "guest_to_neighbours_A": {"Si": [2.21, 2.33, 2.33]}, "largest_move_of_the_host_A": 0.58, "guest_Bader_charge_e": -1.3, "change_in_work_function_eV": -0.12, "segregation_energy_eV": -4.09}, "change_in_work_of_separation_eV_per_guest": {"r²SCAN": -2.1, "PBEsol": -1.91, "RPBE": -1.86}, "at_this_coverage": {"r²SCAN": {"J_m2": -0.47, "percent_of_the_clean_work": -21.7}}, "agreement": "The methods agree on the sign. In r²SCAN, PBEsol and RPBE it lowers the work of separation of the boundary. They span 0.24 eV, or 11% of the largest."}, "with_the_guest_left_where_that_cut_finds_it": {"form": "1.0 Å beyond the outermost plane of a face that ends in Ni and Si, with one Ni site left empty on the other face", "r²SCAN": {"site_without_the_guest": {"neighbours": "5 Si at a mean 2.29 Å"}, "guest_to_neighbours_A": {"Si": [2.17, 2.39, 2.4]}, "largest_move_of_the_host_A": 0.36, "guest_Bader_charge_e": -1.23, "change_in_work_function_eV": -0.21, "segregation_energy_eV": -4.05}, "change_in_work_of_separation_eV_per_guest": {"r²SCAN": -2.07, "PBEsol": -1.84, "RPBE": -1.85}, "at_this_coverage": {"r²SCAN": {"J_m2": -0.46, "percent_of_the_clean_work": -21.4}}, "agreement": "The methods agree on the sign. In r²SCAN, PBEsol and RPBE it lowers the work of this parting, which isn't the easiest. They span 0.23 eV, or 11% of the largest."}}, "structure": {"about": "The lowest form at the boundary, relaxed in r²SCAN, in Å, from the guest outwards. The boundary is normal to z.", "cell": [[5.713, -6.316, 0.0], [5.713, 6.316, 0.0], [0.0, 0.0, 23.364]], "atoms": "S 0.00 0.00 0.00; Si -0.46 -1.28 1.63; Si 1.97 0.55 0.71; Si -0.43 -0.05 -2.32; Ni -2.46 -0.54 -1.30; Si 1.65 1.85 -1.42; Ni 1.40 -0.53 2.77; Si -3.02 0.57 0.75; Si -2.34 1.78 -1.36; Si 1.48 -2.86 -0.66; Ni 1.57 2.90 0.70; Ni -0.34 2.26 -2.59; Si -0.46 3.38 -0.57; Ni -0.38 -3.39 0.76; Ni -2.32 -0.52 2.67; Si 1.45 -1.64 -2.85; Si -2.18 -2.79 -0.65; Si 1.47 1.79 2.84; Si 1.53 -2.75 2.08; Si -0.48 0.06 3.84; Ni -2.38 3.01 0.73; Si 3.27 0.00 -2.24; Si 3.81 -1.00 0.72; Si -0.38 3.50 2.03; Si -2.32 1.83 2.82; Si -2.37 -2.81 2.04; Si -2.32 -1.73 -3.21; Si -4.22 -1.33 -0.12; Ni -0.41 -1.18 -4.41; Ni -0.43 2.37 4.07; Si -0.37 -4.56 -1.36; Si -0.41 1.13 -4.65; Ni 3.49 2.34 -2.66; Si -4.34 -0.04 -2.43; Si 1.52 2.86 -3.86; Si 3.35 0.00 3.80; Ni 1.50 -4.03 -2.67; Si 1.47 -1.73 4.65; Si -0.38 -3.44 -3.90; Si -2.30 2.84 -3.83; Si -0.46 -4.52 2.84; Si -2.37 -1.70 4.60; Si -0.45 4.54 -3.14; Ni 3.33 -1.20 -4.33; Si -4.29 -0.03 3.73; Ni 3.36 2.36 4.08; Si 0.24 -5.74 0.76; Ni 5.18 -0.53 2.60; Si 1.48 -0.63 -5.60; Ni -0.50 5.70 -1.16; Si 3.41 1.11 -4.63; Ni 1.46 -3.99 4.07; Ni -0.46 -1.16 5.86; Si -2.34 -0.62 -5.60; Si 1.46 2.91 5.30; Si -0.44 1.16 6.10; Ni 1.50 1.69 -5.83; Ni -4.27 -1.21 -4.43; Si -0.44 -3.42 5.30; Si -4.23 1.12 -4.68; Si -2.35 2.89 5.30; Ni -2.32 1.69 -5.83; Si -0.46 4.63 4.56; Si -0.43 -2.38 -6.38; Ni 3.37 -1.17 5.87; Si 3.38 1.14 6.08; Si 1.45 -0.60 7.06; Ni -4.28 -1.16 5.85; Si -0.42 2.22 -7.10; Si -2.37 -0.60 7.05; Ni -0.42 -4.65 -5.86; Si -4.25 1.13 6.07; Si 3.34 -2.36 -6.35; Ni 1.47 1.71 7.26; Si 1.46 3.94 -6.41; Ni -2.34 1.71 7.26; Ni 1.45 -1.82 -7.62; Si -0.48 5.68 -5.59; Si 1.50 0.53 -7.89; Ni -2.35 -1.81 -7.60; Si 3.38 2.23 -7.11; Si -0.45 -2.36 7.84; Si -2.30 0.53 -7.91; Si 1.48 -4.09 -7.11; Ni -0.43 -4.60 7.26; Ni -0.48 4.49 -7.60; Si -0.44 2.24 8.55; Si 3.36 -2.36 7.84; Si 1.45 3.96 7.82; Si -0.47 -1.28 -8.87; Ni -0.37 1.06 -9.02; Si -0.45 5.72 7.06; Ni 1.45 -1.81 9.05; Si 3.37 2.24 8.54; Si 1.50 0.54 9.34; Ni -2.37 -1.81 9.05; Si 3.33 -1.28 -8.88; Si 1.46 -4.08 8.54; Si -2.31 0.54 9.34; Ni 3.43 1.06 -9.02; Si -0.40 -5.80 -7.91; Si -4.29 -1.28 -8.86; Ni -4.18 1.06 -9.02; Ni -0.45 4.50 9.05; Si 1.34 -2.99 -9.63; Si -0.57 3.32 -9.63; Si -2.47 -2.99 -9.63; Si -0.48 -1.28 10.31; Ni -0.37 1.06 10.46; Si 3.33 -1.28 10.31; Si -0.40 -5.77 9.34; Si -1.04 0.05 -10.96; Ni 3.43 1.06 10.46; Si 0.90 1.55 -10.96; Ni -0.59 -2.41 -10.96; Si -4.28 -1.28 10.32; Si 2.77 0.05 -10.96; Ni -4.18 1.06 10.46; Si -2.91 1.55 -10.96; Si 1.34 -2.99 11.07; Si -0.57 3.32 11.07; Ni 3.22 -2.41 -10.96; Ni 1.31 3.91 -10.96; Si -2.47 -2.99 11.07; Si -4.85 0.05 -10.96; Si -1.01 -4.77 -10.96"}, "notes_on_the_results": {"doubts": ["A form that counts at the boundary moves three or more of the host's atoms by over 0.6 Å in this narrow cell, so its energy may depend on the coverage. "]}, "run_times": ["relaxations with the learned potential PET-MAD, which propose the guest's sites, 3 runs (96 to 126 atoms): 116 to 367 s each on 16 vCPUs (AMD EPYC, Intel Xeon).", "r²SCAN relaxation, 30 runs (96 to 126 atoms): 52 to 926 s each on 8 vCPUs (AMD EPYC, Intel Xeon).", "r²SCAN single point, with a search for lower electronic states, in the DFT code, 2 runs (96 atoms): 416 to 936 s each on 8 vCPUs (AMD EPYC, Intel Xeon).", "PBEsol stresses of the perfect crystal, for its lattice, in the DFT code (3 atoms): 6 s on 16 vCPUs (AMD EPYC).", "PBEsol single point, with a search for lower electronic states, in the DFT code, 4 runs (96 to 126 atoms): 155 to 729 s each on 8 vCPUs (AMD EPYC, Intel Xeon).", "RPBE stresses of the perfect crystal, for its lattice, in the DFT code (3 atoms): 6 s on 16 vCPUs (AMD EPYC).", "RPBE single point, with a search for lower electronic states, in the DFT code, 4 runs (96 to 126 atoms): 210 to 568 s each on 8 vCPUs (AMD EPYC, Intel Xeon).", "r²SCAN single point, with a search for lower electronic states, in the DFT code, 3 runs (126 atoms): 45 to 53 s each on one H200.", "r²SCAN single point, with a search for lower electronic states, in the DFT code, 3 runs (126 atoms): 343 to 473 s each on 16 vCPUs (AMD EPYC, Intel Xeon).", "r²SCAN single point, with a search for lower electronic states, in the DFT code (126 atoms): 47 s on one H100.", "PBEsol single point, with a search for lower electronic states, in the DFT code, 2 runs (126 atoms): 25 s each on one H200.", "PBEsol single point, with a search for lower electronic states, in the DFT code (126 atoms): 24 s on one H100.", "RPBE single point, with a search for lower electronic states, in the DFT code, 2 runs (126 atoms): 18 to 25 s each on one H200.", "RPBE single point, with a search for lower electronic states, in the DFT code (126 atoms): 24 s on one H100."]}